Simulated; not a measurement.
{"title": "F* + H* → HF(g), at neighbouring atoms of two dimers in one row (Si–F and Si–H) on Si(001)-2×1", "sort": "recombinative desorption", "process": "epitaxy on Si from the vapour, or its doping, pretreatment or contamination", "equation": "F* + H* → HF(g)", "surface": "Si(001)-2×1: rows of dimers, eight to a cell. It is clean but for the reacting site. The site is neighbouring atoms of two dimers in one row (Si and Si), of which the first bears F and the second H. In the equation, * marks a group on the surface.", "series": [{"series": "recombinative desorption, as the reaction changes (crystal: Si; face: (001)-2×1; cover of the other sites: none; site: neighbouring atoms of two dimers in one row)", "what_changes": "the reaction", "here": "F* + H* → HF(g), at neighbouring atoms of two dimers in one row (Si–F and Si–H)"}, {"series": "recombinative desorption, as the site changes (reaction: F* + H* → HF(g); crystal: Si; face: (001)-2×1; cover of the other sites: none)", "what_changes": "the site", "here": "at neighbouring atoms of two dimers in one row (Si–F and Si–H)"}, {"series": "recombinative desorption, as the crystal changes (reaction: F* + H* → HF(g); face: (001)-2×1; cover of the other sites: none; site: neighbouring atoms of two dimers in one row)", "what_changes": "the crystal", "here": "Si, at neighbouring atoms of two dimers in one row (Si–F and Si–H)"}, {"series": "recombinative desorption, as the cover of the other sites changes (reaction: F* + H* → HF(g); crystal: Si; face: (001)-2×1; at neighbouring atoms of two dimers in one row (Si–F and Si–H))", "what_changes": "the cover of the other sites", "here": "none"}, {"series": "recombinative desorption, as the site's atoms change (reaction: F* + H* → HF(g); crystal: Si; face: (001)-2×1; cover of the other sites: none; site: neighbouring atoms of two dimers in one row)", "what_changes": "the site's atoms", "here": "at neighbouring atoms of two dimers in one row (Si–F and Si–H)"}], "method": {"slab": "The slab has 7 atomic layers, and was built at the bulk's r²SCAN+rVV10 lattice constants. Its lowest two layers are held, as is the underside's ending of H. The top's reconstruction and cover were chosen, and weren't tested against others. For this record DFT relaxed all but the 64 held atoms of the slab's 146 (Si₁₁₂H₃₃F), in a periodic cell of 15.37 by 15.37 Å at 90° (2.36 nm²) that is 22.5 Å high.", "dft": "Plane-wave PAW DFT in our DFT code, with a cutoff of 570 eV (around which the plane waves fade out), the single k-point (0.25, 0.25), Gaussian smearing of 0.02 eV and a dipole correction. Each gas is one molecule in a box, at the same cutoff. Structures were converged on r²SCAN+rVV10's own forces, to 0.03 eV/Å unless a doubt says otherwise, by our optimiser, in which a learned potential only chooses the next point. Each energy is then a single point with a search for lower electronic states, magnetic ones included. The values in HSE06-D3(BJ), rev-vdW-DF2 and RPBE are such single points on r²SCAN+rVV10's structures, and not those methods' own minima or saddles. RPBE has no dispersion term, so can put a state that dispersion binds, as it does a large adsorbed molecule, far too high.", "search": "Paths were searched with the potential PET-MAD (PET-MAD-S 1.6, learned from r²SCAN without spin), with D3(BJ) added. From 1 choice of reacting atoms it relaxed 95 poses with the bonds half made, tried to climb from 1 of them to saddles, and drove the bonds from 10 other starts, and found 5 paths, repeats included. One of the lowest paths was then tried in DFT. Each saddle has a negative curvature in DFT, and was followed down on both sides. A lower path, or another reaction altogether, may exist.", "zero_point_terms": "They are harmonic, from the vibrations of 9 atoms at and around the reacting bonds, with all the others held. Each is for r²SCAN+rVV10's own states, and needn't suit a method whose value is between others."}, "known_errors": ["This sort of step missed our check against measurements. Against 6 measured barriers to the desorption of H₂ from Si, Ge and diamond, and of HCl and HBr from Ge, with zero-point terms added and the lowest of our mechanisms for each, r²SCAN+rVV10 was off by 0.33 eV on average (15% of their mean size), and too high in 4. On the same structures the error was 0.34 eV (15%) in HSE06-D3(BJ), 0.43 eV (19%) in rev-vdW-DF2, 0.49 eV (21%) in RPBE. Of 8 differences over 0.3 eV between those cases, r²SCAN+rVV10 had the right sign in 8, and was off by 0.63 eV (39%) on average. Most of the references rest on desorption peaks with an assumed prefactor, and are uncertain by about 15%. The largest misses, on diamond, are each for one mechanism. ", "In 94 random steps of this kind, a second search with two to four times the tries found a path more than 0.1 eV lower, or one with no barrier, in 6, where barriers averaged 1.0 eV. Six slower ones hadn't ended, and neither search can find a mechanism that wasn't among its routes.", "On our structures, mostly of non-metals, VASP's single points repeated 133 of r²SCAN+rVV10's barriers to 0.008 eV on average (1% of their mean size), and 159 reaction energies to 0.012 eV (1%). A finer k-mesh moved such values by under 0.01 eV on average (under 1%), and by 0.17 eV at most.", "Energies are electronic ones, extrapolated to no smearing, with no zero-point, thermal or entropy terms and no spin–orbit coupling. They hold for this slab and coverage, and the slab's size wasn't varied for this case."], "reacting_bonds": {"site_and_mechanism": "the two groups join and leave", "bonds_to_form": ["F145–H146"], "bonds_to_break": ["Si15–H146"], "bonds_free_to_break_or_stay": ["Si11–F145"]}, "outcome": "One saddle was found on the path. The path's largest rise is from the surface before the step to the products apart.", "values": [{"quantity": "barrier", "definition": "The energy of the saddle less that of the surface before the step.", "eV": {"r²SCAN+rVV10": 2.88, "HSE06-D3(BJ)": 2.77, "rev-vdW-DF2": 2.45, "RPBE": 2.52}, "agreement": "The slab's 3 methods with dispersion span 0.43 eV, or 15% of r²SCAN+rVV10's value.", "zero_point_term_to_add_eV": {"r²SCAN+rVV10": -0.07}}, {"quantity": "reverse barrier"}, {"quantity": "largest rise", "definition": "Each method's own largest rise from one state to a later one, between the reactants and the products, among the states that it calculated. In r²SCAN+rVV10 it's from the surface before the step to the products apart.", "eV": {"r²SCAN+rVV10": 3.01, "HSE06-D3(BJ)": 2.77, "rev-vdW-DF2": 2.52, "RPBE": 2.52}, "agreement": "The slab's 3 methods with dispersion span 0.49 eV, or 16% of r²SCAN+rVV10's value.", "zero_point_term_to_add_eV": {"r²SCAN+rVV10": -0.05}}, {"quantity": "reaction energy", "definition": "The energy of the products apart less that of the surface before the step. It's negative where the step releases energy. The surface after is the lowest of 3 relaxed forms.", "eV": {"r²SCAN+rVV10": 3.01, "HSE06-D3(BJ)": 2.73, "rev-vdW-DF2": 2.52, "RPBE": 2.25}, "agreement": "The slab's 3 methods with dispersion agree on the sign, and span 0.49 eV, or 16% of r²SCAN+rVV10's value. RPBE, without dispersion, has the same sign as r²SCAN+rVV10.", "zero_point_term_to_add_eV": {"r²SCAN+rVV10": -0.05}}, {"quantity": "reaction energy before anything leaves", "definition": "The energy of the path's end less that of the surface before the step.", "eV": {"r²SCAN+rVV10": 2.83, "HSE06-D3(BJ)": 2.63, "rev-vdW-DF2": 2.38, "RPBE": 2.35}, "agreement": "The slab's 3 methods with dispersion agree on the sign, and span 0.45 eV, or 16% of r²SCAN+rVV10's value. RPBE, without dispersion, has the same sign as r²SCAN+rVV10.", "zero_point_term_to_add_eV": {"r²SCAN+rVV10": 0.01}}, {"quantity": "desorption energy of what leaves", "definition": "The energy of the products apart less that of the path's end. It includes the surface's relaxation afterwards, and no barrier to it was searched for.", "eV": {"r²SCAN+rVV10": 0.18, "HSE06-D3(BJ)": 0.1, "rev-vdW-DF2": 0.14, "RPBE": -0.1}, "agreement": "The slab's 3 methods with dispersion agree on the sign, and span 0.08 eV, or 44% of r²SCAN+rVV10's value. RPBE, without dispersion, has the opposite sign to r²SCAN+rVV10.", "zero_point_term_to_add_eV": {"r²SCAN+rVV10": -0.05}}], "notes": ["HSE06-D3(BJ)'s values are less sure, since the program warned of the surface before the step, the saddle, the path's end and the surface after the step (dispersion reference change)."], "states": {"about": "All of these are r²SCAN+rVV10's, unless a key names another method. An atom's number is its place in the cell, and a bonded neighbour is any atom within about 1.3 times the sum of the covalent radii, which at a saddle can be a mere contact. Energies count from the surface before the step, with any arriving gas far away. An imaginary wavenumber is from DFT's curvature along a direction that the optimiser's model gave, so its size is a lower limit. Stiff vibrations are the harmonic ones above 1300 cm⁻¹, of the atoms around the reacting bonds alone. Bader's charges are left out where their basins were doubtful, and on a slab with covalent bonds between like atoms, where their signs can mislead. Löwdin's are on another scale, and are too positive by the electrons that their orbitals miss, as their mean shows. Atoms' moments are Hirshfeld's. A slab's gap and edges are those of the whole thin slab at its k-points, surface states and underside included, so they aren't the material's own. Those points omit Γ, so they can overstate even the slab's gap, and serve only to compare states. Where a molecule has no bound empty level, its LUMO is a state of its box. The dipole is the whole cell's, and is positive where its positive end is on top.", "in_order": [{"state": "the surface before the step", "is": "a minimum", "energy_eV": 0.0, "lengths_Å": {"F145–H146": 3.87, "Si15–H146": 1.49, "Si11–F145": 1.61}, "stiff_vibrations_per_cm": [2170], "bonded_neighbours_Å": {"Si11": "F145 1.61, Si23 2.36, Si27 2.36, Si12 2.39", "Si15": "H146 1.49, Si27 2.36, Si31 2.36, Si16 2.40", "F145": "Si11 1.61", "H146": "Si15 1.49"}, "loewdin_charges_e": {"Si11": 0.71, "Si15": 0.17, "F145": -0.47, "H146": -0.03, "mean of all atoms": 0.04}, "moments_muB": {"cell": 0.0, "Si16": 0.56, "Si12": -0.55}, "gap_eV": {"r²SCAN+rVV10": 0.59, "HSE06-D3(BJ)": 0.96}, "band_edges_from_the_vacuum_eV": {"r²SCAN+rVV10": {"highest_filled": -5.33, "lowest_empty": -4.73}, "HSE06-D3(BJ)": {"highest_filled": -5.49, "lowest_empty": -4.53}}, "dipole_e_Å": -0.35}, {"state": "the path's start", "is": "a minimum", "energy_eV": 0.0, "lengths_Å": {"F145–H146": 3.87, "Si15–H146": 1.49, "Si11–F145": 1.61}}, {"state": "the saddle", "is": "a saddle", "energy_eV": 2.88, "lengths_Å": {"F145–H146": 1.07, "Si15–H146": 2.08, "Si11–F145": 1.96}, "angles_deg": {"Si15–H146–F145": 157, "Si11–F145–H146": 104}, "imaginary_wavenumber_per_cm": 280, "stiff_vibrations_per_cm": [1391], "bonded_neighbours_Å": {"Si11": "F145 1.96, Si27 2.35, Si23 2.37, Si12 2.37", "Si15": "Si16 2.34, Si27 2.38, Si31 2.41", "F145": "H146 1.07, Si11 1.96", "H146": "F145 1.07"}, "loewdin_charges_e": {"Si11": 0.44, "Si15": -0.21, "F145": -0.36, "H146": 0.36, "mean of all atoms": 0.04}, "gap_eV": {"r²SCAN+rVV10": 0.52, "HSE06-D3(BJ)": 0.87}, "dipole_e_Å": -0.29}, {"state": "the path's end", "is": "a minimum", "energy_eV": 2.83, "lengths_Å": {"F145–H146": 0.95, "Si15–H146": 2.56, "Si11–F145": 2.48}, "stiff_vibrations_per_cm": [3498], "bonded_neighbours_Å": {"Si11": "Si23 2.34, Si12 2.34, Si27 2.34", "Si15": "Si16 2.33, Si27 2.38, Si31 2.40", "F145": "H146 0.95", "H146": "F145 0.95"}, "loewdin_charges_e": {"Si11": 0.33, "Si15": -0.21, "F145": -0.41, "H146": 0.48, "mean of all atoms": 0.04}, "gap_eV": {"r²SCAN+rVV10": 0.58, "HSE06-D3(BJ)": 0.94}, "dipole_e_Å": -0.35}, {"state": "the surface after the step", "is": "a minimum", "bonded_neighbours_Å": {"Si11": "Si27 2.33, Si23 2.33, Si12 2.34", "Si15": "Si16 2.34, Si31 2.39, Si27 2.39"}, "loewdin_charges_e": {"Si11": 0.24, "Si15": -0.12, "mean of all atoms": 0.04}, "gap_eV": {"r²SCAN+rVV10": 0.58, "HSE06-D3(BJ)": 0.96}, "band_edges_from_the_vacuum_eV": {"r²SCAN+rVV10": {"highest_filled": -5.35, "lowest_empty": -4.76}, "HSE06-D3(BJ)": {"highest_filled": -5.51, "lowest_empty": -4.55}}, "dipole_e_Å": -0.33}, {"state": "the leaving gas", "is": "a molecule of HF", "lengths_Å": {"F145–H146": 0.92}, "stiff_vibrations_per_cm": [4095], "bonded_neighbours_Å": {"F145": "H146 0.92", "H146": "F145 0.92"}, "loewdin_charges_e": {"F145": -0.46, "H146": 0.53, "mean of all atoms": 0.04}, "homo_lumo_gap_eV": {"r²SCAN+rVV10": 9.73, "HSE06-D3(BJ)": 10.74}}]}, "structures": {"about": "Positions in Å of the reacting groups and the atoms that hold them, with the vacuum along +z. The slab is periodic in its plane, so two bonded atoms may be printed a cell apart. The minima and saddles are r²SCAN+rVV10's.", "the path's start": "Si11 8.44 7.69 14.96; Si12 10.83 7.66 14.91; Si15 8.37 11.55 14.99; Si16 10.77 11.53 14.94; Si23 7.78 5.78 13.75; Si27 7.78 9.62 13.78; Si31 7.80 13.51 13.81; F145 7.85 7.67 16.46; H146 7.87 11.53 16.39", "the saddle": "Si11 8.67 7.83 14.76; Si12 10.97 7.67 15.28; Si15 8.27 11.41 15.17; Si16 10.51 11.43 14.51; Si23 7.77 5.84 13.85; Si27 7.86 9.69 13.58; Si31 7.78 13.40 13.89; F145 7.94 8.60 16.41; H146 7.95 9.65 16.23", "the path's end": "Si11 8.72 7.74 14.61; Si12 10.97 7.66 15.27; Si15 8.27 11.51 15.21; Si16 10.49 11.47 14.52; Si23 7.77 5.77 13.79; Si27 7.82 9.71 13.72; Si31 7.80 13.43 13.85; F145 7.73 8.49 16.76; H146 7.79 9.42 16.62"}, "run_times": ["relaxations with the learned potential PET-MAD and D3(BJ) (146 atoms): 61 s on 8 vCPUs (Intel Xeon).", "r²SCAN+rVV10 relaxation in our DFT code, with the learned potential PET-MAD choosing the steps, 9 runs (144 to 146 atoms): 71 to 724 s each on 16 vCPUs (AMD EPYC, Intel Xeon).", "r²SCAN+rVV10 single point in our DFT code, with a search for lower electronic states, 12 runs (144 to 146 atoms): 202 to 817 s each on 16 vCPUs (AMD EPYC, Intel Xeon).", "search for the step's paths with the learned potential PET-MAD and D3(BJ) (146 atoms): 3,193 s on 16 vCPUs (AMD EPYC).", "r²SCAN+rVV10 search for saddles and their ends in our DFT code, with the learned potential PET-MAD choosing the steps (146 atoms): 3,073 s on 16 vCPUs (Intel Xeon).", "r²SCAN+rVV10 relaxation of a molecule in our DFT code, with the learned potential PET-MAD choosing the steps (2 atoms): 22 s on 8 vCPUs (AMD EPYC).", "r²SCAN+rVV10 single point of a molecule in our DFT code, with a search for lower electronic states (2 atoms): 29 s on 8 vCPUs (AMD EPYC).", "rev-vdW-DF2 single point of a molecule in our DFT code, with a search for lower electronic states (2 atoms): 31 s on 8 vCPUs (Intel Xeon).", "RPBE single point of a molecule in our DFT code, with a search for lower electronic states (2 atoms): 15 s on 8 vCPUs (Intel Xeon).", "HSE06-D3(BJ) single point of a molecule in our DFT code, with a search for lower electronic states (2 atoms): 32 s on 8 vCPUs (Intel Xeon).", "rev-vdW-DF2 single point in our DFT code, with a search for lower electronic states (146 atoms): 519 s on 16 vCPUs (Intel Xeon).", "RPBE single point in our DFT code, with a search for lower electronic states (146 atoms): 248 s on 16 vCPUs (Intel Xeon).", "HSE06-D3(BJ) single point in our DFT code, with a search for lower electronic states (146 atoms): 34 s on one H100.", "rev-vdW-DF2 single points on 3 structures in our DFT code, with a search for lower electronic states (146 atoms): 588 s on 16 vCPUs (Intel Xeon).", "RPBE single points on 3 structures in our DFT code, with a search for lower electronic states (146 atoms): 402 s on 16 vCPUs (Intel Xeon).", "HSE06-D3(BJ) single points on 3 structures in our DFT code, with a search for lower electronic states (146 atoms): 68 s on one H100.", "r²SCAN+rVV10 force constants by finite differences in our DFT code, 4 runs (144 to 146 atoms): 864 to 9,781 s each on 16 vCPUs (AMD EPYC, Intel Xeon).", "r²SCAN+rVV10 force constants by finite differences in our DFT code (2 atoms): 79 s on 8 vCPUs (Intel Xeon)."]}